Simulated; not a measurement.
{"formula": "La3Mg9Ag2", "space_group": "Immm", "property": "Bader charges", "method": {"name": "r²SCAN, with Bader's analysis of the density", "program": "our DFT code", "known_error": "In our tests on over 100 crystals, our DFT code's and VASP's mean charges of an element differed by 0.01 e in the median, and by about 0.3 e at most, in perchlorates, where our DFT code's match a calculation with all the electrons."}, "notes": ["Sites are numbered by element in the order of the structure's list, and are given only where an element's atoms differ by 0.05 e or more.", "A Bader charge is not an oxidation state: in a salt it's usually smaller, and in an alloy it also counts how the atoms share the space.", "Our own script averages the atoms' charges, and gives any maximum of the density on a bond between two like atoms of a non-metal or metalloid to those atoms.", "Electrons between the atoms, as in an electride, count as an atom's unless the density has a maximum there."], "structure": {"cell": {"a": 5.036, "b": 11.406, "c": 12.488}, "sites": [["La", "2a", 0, 0, 0], ["La", "4i", 0, 0, 0.2877], ["Mg", "2d", 0.5, 0, 0.5], ["Mg", "8l", 0, 0.2788, 0.1311], ["Mg", "8l", 0, 0.3618, 0.3651], ["Ag", "4h", 0, 0.1627, 0.5]], "relaxed_in": "r²SCAN", "starting_structure": "a calculated one from the Alexandria database"}, "values": {"mean_charges_e": {"La": 0.88, "Mg": 0.26, "Ag": -2.5}, "charges_of_unlike_sites_e": {"La1": 0.47, "La2": 1.08, "Mg1": 0.83, "Mg2": 0.53, "Mg3": -0.15}, "mean_basin_volumes_Å3": {"La": 29.9, "Mg": 20.4, "Ag": 42.6}}, "ground_state": {"method": "r²SCAN", "program": "our DFT code", "energy_above_hull_meV_per_atom": 89, "magnetic_order": "none"}, "run_times": {"this_property": ["Our DFT code, r²SCAN single point with Bader charges (14 atoms, 288 k-points): 22 s on 16 vCPUs (Intel Xeon)."]}}